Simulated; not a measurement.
{"formula": "Gd4GaSbS9", "space_group": "Aea2", "property": "relaxed structure and ground state", "method": {"name": "r²SCANh", "program": "dft", "in_general": "The crystal is relaxed with density functional theory in a plane-wave PAW code, using r²SCANh, a hybrid of r²SCAN with a tenth of exact exchange, with spin. DFT starts from a learned potential's guess (PET-MAD or PET-OMat) where that lies near the starting structure, and from the starting structure too where the guess goes far. A few collinear magnetic orders are tried wherever a moment survives, and the relaxation keeps the starting symmetry unless such an order lowers it. All this is at 0 K, for perfectly ordered crystals, without zero-point energy, spin–orbit coupling, a Hubbard U or long-range dispersion forces. Here r²SCAN relaxes each crystal first and searches its magnetic orders. r²SCANh then relaxes it again on a coarser k-mesh, and its energy is corrected to the usual mesh by the change that r²SCAN shows between the two. That leaves an error of about 2 meV per atom in an insulator, and up to 20 in a metal. Where both functionals give a crystal no moments and a gap of over 0.15 eV, and r²SCAN shows that the coarser mesh displaces its structure, that is corrected in the same way."}, "values": {"volume_Å3_per_atom": 22.56, "density_g_per_cm3": 5.44, "formation_energy_eV_per_atom": -1.806, "band_gap_eV": 3.14, "least_direct_gap_eV": 3.22, "magnetic_order": "antiferromagnetic", "net_spin_moment_μB_per_formula_unit": 0.0, "largest_atomic_spin_moment_μB": 7.0}, "structure": {"cell": {"a": 13.591, "b": 13.99, "c": 14.236}, "sites": [["Gd", "8b", 0.0996, 0.1716, 0], ["Gd", "8b", 0.104, 0.1104, 0.4514], ["Gd", "8b", 0.1853, 0.1666, 0.7182], ["Gd", "8b", 0.1877, 0.3906, 0.4912], ["Ga", "8b", 0.0908, 0.3954, 0.2268], ["Sb", "8b", 0.1146, 0.4224, 0.7637], ["S", "4a", 0, 0, 0.0073], ["S", "4a", 0, 0, 0.636], ["S", "8b", 0.011, 0.1917, 0.8197], ["S", "8b", 0.0697, 0.2538, 0.5747], ["S", "8b", 0.0809, 0.0935, 0.255], ["S", "8b", 0.1, 0.4103, 0.9345], ["S", "8b", 0.1877, 0.3021, 0.1324], ["S", "8b", 0.1979, 0.4861, 0.3139], ["S", "8b", 0.2452, 0.2328, 0.3862], ["S", "8b", 0.247, 0.0581, 0.0706]], "relaxed_in": "r²SCANh", "starting_structure": "a measured one from the Crystallography Open Database", "before_relaxation": {"space_group": "Aea2", "cell": {"a": 13.573, "b": 13.896, "c": 14.098}, "sites": [["Gd", "8b", 0.101, 0.172, 0], ["Gd", "8b", 0.1039, 0.1115, 0.4466], ["Gd", "8b", 0.1817, 0.1657, 0.7164], ["Gd", "8b", 0.1859, 0.3907, 0.4893], ["Ga", "8b", 0.0923, 0.3948, 0.2267], ["Sb", "8b", 0.1127, 0.4204, 0.7597], ["S", "4a", 0, 0, 0.0077], ["S", "4a", 0, 0, 0.6365], ["S", "8b", 0.0072, 0.1948, 0.8212], ["S", "8b", 0.0677, 0.253, 0.5746], ["S", "8b", 0.0815, 0.0936, 0.2481], ["S", "8b", 0.0994, 0.41, 0.9325], ["S", "8b", 0.19, 0.3021, 0.1313], ["S", "8b", 0.1973, 0.4885, 0.314], ["S", "8b", 0.2459, 0.2342, 0.3832], ["S", "8b", 0.249, 0.0572, 0.0691]]}}, "measured": ["Measured at an unlisted temperature: a = 13.573 Å, b = 13.896 Å and c = 14.098 Å (Chen et al., Journal of the American Chemical Society, 2011; COD 4105841). The relaxed volume is 1.8% larger. In the measured cell, the relaxed fractional coordinates put every atom within 0.09 Å of its measured place."], "notes_on_the_results": {"notes": ["Relaxed Gd₄GaSbS₉: space group Aea2, 60 atoms in the primitive cell, 22.56 Å³ per atom, 5.44 g/cm³", "Neighbours: Gd1 has 7 S (6 at 2.74 to 2.88 and 1 at 3.47 Å) [1 more S at 3.80 Å]. Gd2 has 7 S (6 at 2.71 to 2.82 and 1 at 3.36 Å) [2 more S at 3.69 to 3.76 Å]. Gd3 has 8 S (6 at 2.73 to 2.87 and 2 at 3.38 to 3.63 Å). Gd4 has 7 S at 2.72 to 3.01 Å [1 more S at 3.82 Å]. Ga has 4 S (1 at 2.27, 2 at 2.29 and 1 at 2.31 Å) [GaS₄ tetrahedron, angles 106 to 113°]. Sb has 4 S at 2.44 to 2.79 Å [SbS₄, all to one side, with angles of 81 to 161°]. S1 has 4 Gd (2 at 2.76 and 2 at 2.98 Å). S2 has 2 Ga at 2.31 Å (112° apart) and 4 Gd (2 at 3.36 and 2 at 3.63 Å). S3 has 1 Ga at 2.27 Å and 2 Gd at 2.80 and 2.85 Å. S4 and S9 have 4 Gd at 2.71 to 2.85 Å. S5 has 2 Sb at 2.44 and 2.67 Å and 2 Gd at 2.82 and 3.38 Å. S6 has 1 Sb at 2.45 Å and 4 Gd (3 at 2.80 to 3.01 and 1 at 3.47 Å). S7 has 1 Ga at 2.29 Å and 3 Gd (1 at 2.84, 1 at 2.88 and 1 at 2.91 Å). S8 has 1 Ga at 2.29 Å, 1 Sb at 2.79 Å and 2 Gd at 2.86 and 2.87 Å. S10 has 4 Gd (1 at 2.72, 1 at 2.74 and 2 at 2.75 Å). The shortest Gd–Sb distance is 3.75 Å, Sb–Sb 3.80 Å, Ga–Ga 3.83 Å and Gd–Ga 3.85 Å.", "Formation energy: −1.806 eV per atom, from ferromagnetic hcp Gd (space group P6_3/mmc), α-Ga (space group Cmce), rhombohedral Sb (space group R-3m) and orthorhombic S₈ (space group Fddd).", "Magnetism: undecided, since the lowest states are too close to rank with confidence. One has a net moment of 3.5 μB per formula unit, and the results here are for another, which is antiferromagnetic, with no net moment. That doubt is from r²SCAN's search. Spins are opposed in all of the Gd1–Gd4 pairs at 4.00 Å and in all of the Gd2–Gd3 pairs at 4.03 Å. The pairs that S bridges at over 140° are Gd–S–Gd at 5.28 to 6.86 Å (142 to 176°), all opposed; and Gd–S–Gd at 5.48 Å (146°) and 6.70 Å (147°), all parallel. The moments within atomic spheres, whose radii are about 0.4 of each atom's shortest bond and so grow with it, are Gd1 ±7.00, Gd2 ±6.99, Gd3 ±6.99, Gd4 ±6.99 μB. r²SCAN searched the magnetic orders from 87 collinear starts, and its best with opposed spins was then relaxed in r²SCANh, as were parallel spins. In r²SCANh it lies 1.8 meV per Gd below them. In r²SCAN itself, the best order with opposed spins lies 2.0 meV per Gd below parallel spins.", "r²SCAN had relaxed the crystal to 22.54 Å³ per atom.", "Band gap (r²SCANh): 3.14 eV, indirect, from a point near k = (0.36, 0.01, 0) to the zone-boundary point k = (0, 0, 1). The least direct gap is 3.22 eV, at the zone-boundary point k = (0, 0, 1). On this structure r²SCAN's gap is 2.49 eV, and its least direct gap is 2.55 eV. Here k is in the reciprocal axes of the conventional cell."]}, "run_times": {"this_calculation": ["The learned potential PET-OMat, first guess at the structure, which DFT may not use (60 atoms): 10 s on 4 vCPUs (Intel Xeon).", "r²SCAN single point, 94 runs (60 atoms, spin-polarised): from 13 s (4 k-points, light settings) to 4.7 min (32 k-points) on 16 vCPUs, summing to 57 min.", "r²SCAN single point, 2 runs (60 atoms, 2 k-points, spin-polarised): 33 to 35 s each on 4 vCPUs (AMD EPYC).", "r²SCAN relaxation (60 atoms, 8 k-points, spin-polarised, 7 steps): 1.9 min on 16 vCPUs (AMD EPYC).", "r²SCANh single point, 2 runs (60 atoms, 2 k-points, spin-polarised): 45 to 69 s each on 32 vCPUs (AMD EPYC).", "PBEsol+U single point, 2 runs (60 atoms, 4 k-points, spin-polarised): 38 to 39 s each on 4 vCPUs (AMD EPYC).", "r²SCANh single point, 2 runs (60 atoms, 2 k-points, spin-polarised): 7.3 to 13 min each on 32 vCPUs.", "r²SCANh relaxation, 2 runs (60 atoms, 2 k-points, spin-polarised, 5 steps): 3.3 to 3.5 min each on 32 vCPUs (AMD EPYC).", "r²SCAN single point with band energies, 3 runs (60 atoms, 32 k-points, spin-polarised): from 2.6 min (bands at 15 k-points) to 7.2 min (bands at 42 k-points) on 16 vCPUs, summing to 15 min.", "r²SCANh single point with band energies (60 atoms, 4 k-points, bands at 2 k-points, spin-polarised): 5.8 min on 32 vCPUs (Intel Xeon).", "Together these used 38 vCPU-hours."]}}